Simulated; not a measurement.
{"formula": "Ca2AcNbN4", "space_group": "Pmn2_1", "property": "refractive index and optical absorption", "method": {"name": "r²SCAN by independent particles, moved to HSE06's gap, without excitons, local fields, phonons or spin–orbit coupling", "program": "dft", "known_error": "In our tests on 54 crystals with direct gaps over 1.2 eV, it missed the refractive index measured below the gap by 3% on average, while Abbe numbers were about a quarter too high, and absorption near the edge was often only half the measured."}, "notes": ["The onsets share the error of HSE06's gap. In our tests on 150 semiconductors to which it gave 1 to 4 eV, HSE06 missed the measured gap by 0.3 eV on average, and was up to about 1 eV too narrow in ionic ones.", "Coordinates of k are in the reciprocal axes of the conventional cell.", "The remaining notes are on the crystal's structure and ground state.", "The gap in r²SCAN is typically 20 to 30% too narrow, by our tests."], "caution": "Some of these results are doubtful; see the notes after them.", "structure": {"cell": {"a": 7.766, "b": 6.732, "c": 5.607}, "sites": [["Ca", "4b", 0.247, 0.1638, 0], ["Ac", "2a", 0, 0.3532, 0.4949], ["Nb", "2a", 0, 0.6872, 0.0223], ["N", "2a", 0, 0.3951, 0.9676], ["N", "2a", 0, 0.6978, 0.3653], ["N", "4b", 0.2145, 0.8199, 0.9238]], "relaxed_in": "r²SCAN", "starting_structure": "a calculated one from the Alexandria database"}, "values": {"refractive_index_at_long_wavelengths": 2.34, "electronic_permittivity": 5.49, "refractive_index_at_589_nm": 2.46, "refractive_index_at_589_nm_by_polarisation": {"along a": 2.49, "along b": 2.45, "along c": 2.45}, "birefringence_at_long_wavelengths": 0.033, "birefringence_at_589_nm": 0.043, "abbe_number": 15, "onset_of_direct_absorption_at_1_per_μm_eV": 3.41, "onset_above_band_gap_eV": 0.41, "onset_of_direct_absorption_at_10_per_μm_eV": 3.92, "direct_absorption_at_589_nm_per_μm": 0, "efficiency_of_an_ideal_solar_cell_0.5_μm_thick_by_direct_absorption_percent": 1.7}, "ground_state": {"method": "r²SCAN", "program": "dft", "energy_above_hull_meV_per_atom": 0, "magnetic_order": "none"}, "notes_on_the_results": {"notes": ["Every transition is moved up by 0.62 eV, which makes the least direct gap 3.12 eV, as in HSE06. The band gap in HSE06 is 3.01 eV, and without phonons nothing is absorbed between the two.", "The transition across r²SCAN's least direct gap, at the zone-boundary point k = (0, 0.5, 0), is forbidden or nearly so: its Kane energy 2|p|²/m is under 0.01 eV. The first transition at that point whose mean Kane energy is 1 eV or more lies 1.02 eV higher.", "The polarisations' onsets lie close together: their spread, from where one reaches 1 per μm to where all do, is 0.06 eV.", "Up to 10 eV, the mean ε₂, smoothed by 0.1 eV, has a peak of 9.0 at 5.8 eV.", "Sunlight (AM1.5G) offers 1.8 mA/cm² above the band gap of 3.01 eV, of which a film 500 nm thick on a mirror, with no reflection at its front, absorbs 0.7 by direct transitions. With only the radiative loss of a perfect absorber with that gap, a film's efficiency would be 1.7%.", "Spin–orbit coupling, which is left out, narrows the least direct gap by 0.09 eV, and may move the onsets by as much."]}, "run_times": {"this_property": ["HSE06 single point with band energies (16 atoms, 36 k-points, bands at 7 k-points): 27 s on 32 vCPUs (Intel Xeon).", "r²SCAN single point with independent-particle optics, 2 runs (16 atoms, 72 k-points): 78 s (1 k-point for the optics, 83 empty bands) and 12 min (112 empty bands, k·p interpolation between the k-points) on 4 vCPUs (Intel Xeon).", "Together these used 69 vCPU-minutes."]}}